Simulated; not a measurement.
{"step": "Ru(tmm)(CO)3* → Ru(CO)3* + tmm*", "covered_by": "NH*, 15 in the cell, or 8.9 a nm²", "abbreviations": {"tmm": "trimethylenemethane, C4H6"}, "face": "Ru(10-15)", "about": "Part of a network of reactions for the thermal atomic layer deposition of Ru on itself. The slab was cut from the crystal at rev-vdW-DF2's lattice (a = 2.711, c = 4.276 Å), and is 7.2 Å thick, with its lowest 50% of atoms held. It has narrow (0001) terraces, between steps of both close-packed sorts. In rev-vdW-DF2's tests of this slab with Cl, CO and an adatom, a finer k-mesh than the energies' moved an energy of adsorption by up to 0.01 eV (0.6%), a wider cell (where the site was the same) by 0.01 eV (0.6%), and more held layers by 0.13 eV (7.0%), where the percentages are of those energies' mean size.", "method": "Plane-wave PAW DFT in our DFT code. rev-vdW-DF2 made the structures and vibrations, from starts that learned potentials proposed, and r²SCAN+rVV10, optB88-vdW and RPBE are single points on those structures. optB88-vdW is close kin to rev-vdW-DF2, so their agreement shows little. RPBE has no dispersion, so it binds large fragments too weakly, to the slab and to each other. A star marks what is adsorbed. Energies are electronic, with no zero-point energy unless they say so. PET-MAD ran with D3 dispersion. The slab is Ru100, with its lowest 50 atoms held, in a cell of 1.69 nm² by 25 Å, with a dipole correction. Its k-mesh is 2×2 shifted for structures and 2×2 shifted for energies, which are extrapolated from a Gaussian smearing of 0.2 eV. Each energy had a search for lower electronic states. rev-vdW-DF2's also tested for a magnet, and the other methods have spin only where it found one. In a bond or a structure the slab's atoms are marked (s) and the layer's (l), and z is from the slab's highest atom under the layer alone. Atoms count as bonded within 1.22 times the sum of their covalent radii plus 0.1 Å, and hollows of different stacking aren't told apart. Wavenumbers are with the slab held still, so by the reduced mass the stretch of a bond to one of its atoms is too low, by up to about half where that atom is much the lighter. The layer is held still too, so the stretch of a heavy atom's bond to one of its light atoms can be several times too low. The layer's copies are spectators, and whatever the equation names is added to them. Every structure has that same count, which stay whole on the slab but are arranged anew, and its energy is taken against the layer alone, as its own search arranged it, which needn't be the lowest way. What is added can squeeze the spectators into the rest of a small cell, which can cost more than on a wide face at this coverage. Only a metal atom that is added, bare or in a complex, may bond to spectators, and not if one of its ligands is their like. Any other bond to one counts as another species, and so as another step. Whether such a layer would form, or last at a process's temperature, isn't tested here. Each reactant and product is at its lowest found, in a cell of its own with the whole layer. But Ru(tmm)(CO)3* was sought by landing the free molecule, so a lower form may lie behind a barrier. A path may pass through such a form, and the values still count from the given one.", "the_layer_alone_in_rev-vdW-DF2": {"copies_by_their_bonds": {"N to 3 Ru": 11, "N to 2 Ru": 2, "N to 4 Ru": 2}}, "search": "The learned potential PET-MAD began 32 scans, tried tops in 64 further arrangements of the spectators, and refined the lowest. Another search began from a low pose of Ru(tmm)(CO)3* that DFT had relaxed. DFT tried only the lowest few paths, and a lower one may exist. Moves between sites, of the spectators too, are taken to be faster than the step.", "known_errors": ["Against 15 barriers of small molecules on Ru, Rh, Ir and NiAl, derived from measurements (three are those of functionals that match molecular beams, one of them RPBE), the mean absolute error was 0.41 eV (46% of the mean size) in rev-vdW-DF2, 0.50 (55%) in r²SCAN+rVV10, 0.35 (39%) in optB88-vdW and 0.16 (18%) in RPBE. On average rev-vdW-DF2 put the 7 from the gas 0.56 eV (77%) too low, the 5 splittings on the surface 0.29 eV (31%) too low and the 3 recombinations 0.28 eV (22%) too high. In rev-vdW-DF2, 29 differences between them of over 0.2 eV (0.87 on average) were 58% off, and 86% had the right sign. So rev-vdW-DF2 missed our pass mark (0.2 eV and 25%, with differences under 50% off and 85% right in sign). RPBE met it. Trends between faces are barely tested. No measured case had a halogen, a precursor or a large ligand, or was on Mo or a silicide.", "In all 26 whole reactions that were checked against tabulated enthalpies (of metal halides, carbonyls and RuO₄), all four methods put the way from the gaseous precursor to the film too far uphill, by a mean 1.6 to 1.9 eV a molecule (47% to 57% of the mean size). Their spread doesn't show this error, and how it's shared among the steps is unknown.", "That check is of clean faces. Among spectators only two values were checked, water's binding among O on Ru and CO's barrier to burning among O on Rh (with 0.44 of a layer, against the measured 0.5), and the mean absolute error was 0.18 eV (20% of the mean size) in rev-vdW-DF2, 0.33 (37%) in r²SCAN+rVV10, 0.18 (21%) in optB88-vdW and 0.27 (30%) in RPBE. These are too few for a pass.", "A lower arrangement may exist. A fragment that is no step's reactant has seldom had such a start.", "Of 161 random states and tops on covered faces, a search twice as long from another seed found one lower by over 0.1 eV for 29 (18%), by 1.12 eV at most, and only a higher one for 25. It found one for 1 of the 2 that had none.", "In 14 random cases with no spin in the narrower cells, VASP's r²SCAN+rVV10 gave the saddles' heights over their two ends within 0.008 eV of this program's on average (1.0% of their mean size), and 0.04 eV at worst."], "outcome": "On the lowest proposed path DFT found no saddle, and its start relaxed straight to the products. The top is no stationary point: DFT relaxed it with its reacting coordinates held where PET-MAD's path was highest, and with springs on any other bond within the adsorbate that was about to part.", "top_above_the_reactants_eV": {"covered": {"r²SCAN+rVV10": -0.08, "optB88-vdW": 0.06, "RPBE": 0.1}, "clean": {"rev-vdW-DF2": 0.25, "r²SCAN+rVV10": 0.26, "optB88-vdW": 0.34, "RPBE": 0.19}}, "top_above_the_free_molecule_eV": {"covered": {"r²SCAN+rVV10": -2.39, "optB88-vdW": -1.78, "RPBE": 1.42, "signs": "differ, but only by RPBE's"}, "clean": {"rev-vdW-DF2": -4.52, "r²SCAN+rVV10": -5.17, "optB88-vdW": -4.24, "RPBE": -2.05}}, "entrance": "PET-MAD pressed the molecule through the layer onto the slab and lifted it off in several ways, and DFT relaxed only the highest point of the lowest one or two, with the height of its centre held and springs that keep its bonds from stretching far, which can raise it. A point whose layer then moved by over 0.8 Å is passed over, so the easiest way in may be lower. It lay 4.0 Å from the slab, and at 0.09 eV against the free molecule in rev-vdW-DF2. So no clear barrier over the gas was seen, but the potential may hide one further in.", "rates": {"about": "By transition-state theory, at kT/h over the highest in free energy of the top and the two sides, with no tunnelling, diffusion or count of equivalent paths. Where two fragments meet, a constant is per site, and is to be multiplied by both coverages. The adsorbate's atoms vibrate harmonically on a rigid slab, with imaginary modes and those under 50 cm⁻¹ raised to that, which understates the entropy of what is loosely bound. They leave out the layer's own vibrations and the entropy of its arrangements. The products apart have no energy here, so no rise to them is counted.", "°C": [200, 300, 400], "forward": {"rev-vdW-DF2_zero_point_change_to_the_top_eV": -0.06, "rev-vdW-DF2_prefactor_over_the_top_at_300_°C_per_s": "4.7e+12", "log10_rate_constant_per_s": {"rev-vdW-DF2": [12.9, 12.9, 12.9], "r²SCAN+rVV10": [13.0, 13.1, 13.1], "optB88-vdW": [12.6, 12.7, 12.7], "RPBE": [12.2, 12.4, 12.4], "range": [0.8, 0.7, 0.7], "range_without_RPBE": [0.4, 0.4, 0.4]}}, "from_the_gas": {"about": "Of an ideal gas that is trapped at every collision, and then either leaves or takes this step, on 15 sites a nm². It assumes a free way to where the path begins, which may be a ready hole in the layer, so the real chance may be orders of magnitude lower.", "collisions_per_site_and_s_at_10_Pa": [5200.0, 4700.0, 4400.0], "log10_chance_per_collision_if_the_way_in_is_free": {"rev-vdW-DF2": [0.0, 0.0, 0.0], "r²SCAN+rVV10": [0.0, 0.0, 0.0], "optB88-vdW": [0.0, 0.0, 0.0], "RPBE": [-22.0, -19.4, -17.5], "range": [22.0, 19.4, 17.5], "range_without_RPBE": [0.0, 0.0, 0.0]}}}, "in_rev-vdW-DF2": {"apart": {"Ru(tmm)(CO)3*": "Ru to 5 Ru; C to 1 Ru (×5)"}, "along_the_path": {"top": {"eV_against_the_top_on_the_structures_mesh": 0.0, "parting_Ru1–C6_Å": 2.59, "bonded": "Ru to 5 Ru; C to 1 Ru (×4); C to 2 Ru; C to 3 Ru"}, "after": {"eV_against_the_top_on_the_structures_mesh": -0.22, "parting_Ru1–C6_Å": 3.03, "bonded": "Ru to 5 Ru; C to 1 Ru (×5); C to 3 Ru"}}, "at_the_top": {"bonds_to_the_slab_Å": {"Ru1–Ru(s)": [2.63, 2.65, 2.92, 2.96, 2.96], "C2–Ru(s)": [2.15], "C5–Ru(s)": [2.22], "C6–Ru(s)": [2.29], "C9–Ru(s)": [2.33, 2.52], "C12–Ru(s)": [2.06, 2.08, 2.09]}, "own_bonds_Å": {"C2–C5": 1.46, "C5–C6": 1.43, "C5–C9": 1.47, "Ru1–O13": 2.26, "C12–O13": 1.25, "Ru1–C14": 2.17, "C14–O15": 1.19, "Ru1–C16": 1.83, "C16–O17": 1.17}, "bader_charge_e": -1.25, "bader_charges_e": {"Ru1": 0.53, "C2": -0.12, "C5": -0.08, "C6": -0.2, "C9": -0.17, "C12": 0.42, "O13": -1.1, "C14": 0.73, "O15": -1.13, "C16": 0.88, "O17": -1.15}, "work_function_eV": {"the_layer_alone": 3.31, "with_it": 4.05}, "wavenumbers_cm-1": "28i 76 88 99 120 129 145 165 188 191 202 268 278 320 324 332 361 403 407 414 429 449 487 492 527 547 578 644 727 772 834 879 930 996 1019 1026 1049 1295 1329 1394 1400 1418 1435 1741 1881 2957 2964 2972 3029 3039 3112", "to_the_nearest_spectators_Å": ["O17–H(l) 2.17", "O17–H(l) 2.37", "C2–N(l) 2.73"]}}, "notes": ["The clean face's top is no saddle.", "Where a top lies below the reactants or the products, the barrier is only the rise to the higher of those.", "In RPBE the reactant lies above the free molecule at this structure, so barriers and rates from that state mean little there."], "doubts": ["Some of these results are doubtful; see the notes after them."], "notes_on_the_results": {"doubts": ["On PET-MAD 10 of 64 starts of Ru(tmm)(CO)3* on the clean face broke up, so it may split as it lands. Its state is only the lowest that stayed whole.", "Another path has a saddle in rev-vdW-DF2, at +0.58 eV from this top."]}, "run_times": ["a search for a fragment's layers with the learned potential PET-MAD (170 atoms): 4,888 s on 16 vCPUs (AMD EPYC).", "anneals by molecular dynamics, and relaxations with a learned potential, and not DFT (130 atoms): 36 s on one shared H100.", "relaxations with a learned potential, and not DFT (130 atoms): 1 s on one shared H100.", "rev-vdW-DF2 relaxation of a slab in our DFT code, 4 runs (130 atoms): 143 to 229 s each on 16 vCPUs (AMD EPYC).", "rev-vdW-DF2 single point on a slab in our DFT code, with a search for lower electronic states, 4 runs (130 to 147 atoms): 70 to 1,040 s each on 16 vCPUs (AMD EPYC, Intel Xeon).", "a search for a fragment's poses with the learned potential PET-MAD (117 atoms): 899 s on 16 vCPUs (AMD EPYC).", "a search for a step's saddles with the learned potential PET-MAD, 3 runs (117 to 147 atoms): 1,375 to 3,526 s each on 16 vCPUs (AMD EPYC, Intel Xeon).", "a search for a fragment's poses among spectators with the learned potential PET-MAD (147 atoms): 2,587 s on 16 vCPUs (Intel Xeon).", "rev-vdW-DF2 search for a saddle and its ends in our DFT code, with the learned potential PET-MAD choosing the steps, 4 runs (147 atoms): 777 to 4,666 s each on 16 vCPUs (AMD EPYC, Intel Xeon).", "r²SCAN+rVV10 single point on a slab in our DFT code, with a search for lower electronic states, 2 runs (130 to 147 atoms): 391 to 622 s each on 16 vCPUs (AMD EPYC, Intel Xeon).", "optB88-vdW single point on a slab in our DFT code, with a search for lower electronic states, 2 runs (130 to 147 atoms): 79 to 118 s each on 16 vCPUs (AMD EPYC, Intel Xeon).", "RPBE single point on a slab in our DFT code, with a search for lower electronic states, 2 runs (130 to 147 atoms): 73 to 92 s each on 16 vCPUs (AMD EPYC, Intel Xeon).", "rev-vdW-DF2 force constants of an adsorbate by finite differences in our DFT code, 3 runs (147 atoms): 1,689 to 2,808 s each on 16 vCPUs (Intel Xeon)."]}